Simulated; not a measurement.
{"series": "A film of a tetragonal (P4mm) perovskite-type crystal (001), 17 cation planes thick, ending in BO₂, at the polar bulk's lattice, between LaO-ended LaNiO₃(001) electrodes", "what_changes": "the film", "about": "These values are gathered from the members' own records, and the series may have further members that aren't given here. A pair of members is compared in the methods that have both. The methods disagree on it if two put it in opposite orders, each by more than any stated margin, and it's otherwise too close to tell if one is within that margin. Signs are counted likewise. A percentage is null where the mean size is within the margin. Agreement between methods doesn't show that they're right.", "quantities": [{"quantity": "the electron barrier at the top electrode, with the polarisation pointing towards it, with HSE06's band edges, in eV", "methods_and_checks": ["Each is a shorted, periodic stack at 0 K, relaxed in r²SCAN+rVV10 in VASP from one domain, with interfaces that the learned potential PET-MAD proposed. The other methods are single points on that structure. The electrodes are strained onto the film, by amounts and in cells that can differ between members. An alloy is one ordered arrangement. A stack with an electrode of pure Fe, Co or Ni has collinear spin, and any other has no spin, even if it's magnetic. A barrier is the distance from the Fermi level to the film's band edge, extrapolated to its outermost cations along the straight line of the electrostatic potential at its middle's atoms, whose slope is the field. In a polar (001) fluorite that line is fitted with a tail from each face, which falls to 31% a plane, so its field is the one that the middle would have without the faces' distortions. The values with HSE06's edges are r²SCAN+rVV10's, moved by HSE06's shift of the edge in the film's bulk, so for one bulk their changes are r²SCAN+rVV10's own. These ideal interfaces miss our marks against measured ones, which are rough, oxidised and full of defects. Our 52 barriers with HSE06's edges are a mean of 0.6 eV (28%) off, counting three that we couldn't calculate as wholly wrong, and their changes between electrodes 0.47 eV (94%), with 71% of signs right. In GaN the Fermi level always came out too near the valence band, by up to 1.2 eV. In our own tests, HSE06 in the whole stack differed from its edges alone by a mean of 0.15 eV, and by up to 0.7 (25%). An electrode twice as thick moved two stacks' barriers by up to 0.07 eV (3%), and Quantum ESPRESSO matched VASP's PBEsol barriers to a mean of 0.01 eV (under 1%). Faces of nearly the same energy can have very different barriers, and the search can miss a lower one. Between HfO₂, Hf₀.₅Zr₀.₅O₂ and ZrO₂ on one electrode, beyond the usual shift between those films, 30% of the barriers differed by over 0.25 eV (14% of their mean), and the worst by 2.5 eV, which can reverse the change on switching. So such a difference may come from the face that was found, and not from the film or electrode."]}, {"quantity": "the electron barrier at the top electrode, with the polarisation pointing towards it, in eV", "methods_and_checks": ["Each is a shorted, periodic stack at 0 K, relaxed in r²SCAN+rVV10 in VASP from one domain, with interfaces that the learned potential PET-MAD proposed. The other methods are single points on that structure. The electrodes are strained onto the film, by amounts and in cells that can differ between members. An alloy is one ordered arrangement. A stack with an electrode of pure Fe, Co or Ni has collinear spin, and any other has no spin, even if it's magnetic. A barrier is the distance from the Fermi level to the film's band edge, extrapolated to its outermost cations along the straight line of the electrostatic potential at its middle's atoms, whose slope is the field. In a polar (001) fluorite that line is fitted with a tail from each face, which falls to 31% a plane, so its field is the one that the middle would have without the faces' distortions. These ideal interfaces miss our marks against measured ones, which are rough, oxidised and full of defects. Our 52 barriers with HSE06's edges are a mean of 0.6 eV (28%) off, counting three that we couldn't calculate as wholly wrong, and their changes between electrodes 0.47 eV (94%), with 71% of signs right. In GaN the Fermi level always came out too near the valence band, by up to 1.2 eV. In our own tests, HSE06 in the whole stack differed from its edges alone by a mean of 0.15 eV, and by up to 0.7 (25%). An electrode twice as thick moved two stacks' barriers by up to 0.07 eV (3%), and Quantum ESPRESSO matched VASP's PBEsol barriers to a mean of 0.01 eV (under 1%). Faces of nearly the same energy can have very different barriers, and the search can miss a lower one. Between HfO₂, Hf₀.₅Zr₀.₅O₂ and ZrO₂ on one electrode, beyond the usual shift between those films, 30% of the barriers differed by over 0.25 eV (14% of their mean), and the worst by 2.5 eV, which can reverse the change on switching. So such a difference may come from the face that was found, and not from the film or electrode."], "members": [{"member": "BaTiO₃", "note": "Its cell has 16 Å², with an electrode strained by up to 4%. It has doubts on the k-mesh and a barrier that electrons in the film probably pin. ", "r²SCAN+rVV10": -0.3, "PBEsol": -0.36, "LDA": -0.36, "RPBE": -0.34}, {"member": "PbZr₀.₅Ti₀.₅O₃", "note": "Its cell has 32 Å², with an electrode strained by up to 5%. It has doubts on the k-mesh and spin. ", "r²SCAN+rVV10": -0.18, "LDA": -0.11}]}, {"quantity": "the electron barrier at the top electrode, with the polarisation pointing away from it, with HSE06's band edges, in eV", "methods_and_checks": ["Each is a shorted, periodic stack at 0 K, relaxed in r²SCAN+rVV10 in VASP from one domain, with interfaces that the learned potential PET-MAD proposed. The other methods are single points on that structure. The electrodes are strained onto the film, by amounts and in cells that can differ between members. An alloy is one ordered arrangement. A stack with an electrode of pure Fe, Co or Ni has collinear spin, and any other has no spin, even if it's magnetic. A barrier is the distance from the Fermi level to the film's band edge, extrapolated to its outermost cations along the straight line of the electrostatic potential at its middle's atoms, whose slope is the field. In a polar (001) fluorite that line is fitted with a tail from each face, which falls to 31% a plane, so its field is the one that the middle would have without the faces' distortions. The values with HSE06's edges are r²SCAN+rVV10's, moved by HSE06's shift of the edge in the film's bulk, so for one bulk their changes are r²SCAN+rVV10's own. These ideal interfaces miss our marks against measured ones, which are rough, oxidised and full of defects. Our 52 barriers with HSE06's edges are a mean of 0.6 eV (28%) off, counting three that we couldn't calculate as wholly wrong, and their changes between electrodes 0.47 eV (94%), with 71% of signs right. In GaN the Fermi level always came out too near the valence band, by up to 1.2 eV. In our own tests, HSE06 in the whole stack differed from its edges alone by a mean of 0.15 eV, and by up to 0.7 (25%). An electrode twice as thick moved two stacks' barriers by up to 0.07 eV (3%), and Quantum ESPRESSO matched VASP's PBEsol barriers to a mean of 0.01 eV (under 1%). Faces of nearly the same energy can have very different barriers, and the search can miss a lower one. Between HfO₂, Hf₀.₅Zr₀.₅O₂ and ZrO₂ on one electrode, beyond the usual shift between those films, 30% of the barriers differed by over 0.25 eV (14% of their mean), and the worst by 2.5 eV, which can reverse the change on switching. So such a difference may come from the face that was found, and not from the film or electrode."], "members": [{"member": "BaTiO₃", "note": "Its cell has 16 Å², with an electrode strained by up to 4%. It has doubts on the k-mesh and a barrier that electrons in the film probably pin. ", "HSE06's edges on r²SCAN+rVV10's line-up": 0.76}, {"member": "PbZr₀.₅Ti₀.₅O₃", "note": "Its cell has 32 Å², with an electrode strained by up to 5%. It has doubts on the k-mesh and spin. ", "HSE06's edges on r²SCAN+rVV10's line-up": 2.05}]}, {"quantity": "the electron barrier at the top electrode, with the polarisation pointing away from it, in eV", "methods_and_checks": ["Each is a shorted, periodic stack at 0 K, relaxed in r²SCAN+rVV10 in VASP from one domain, with interfaces that the learned potential PET-MAD proposed. The other methods are single points on that structure. The electrodes are strained onto the film, by amounts and in cells that can differ between members. An alloy is one ordered arrangement. A stack with an electrode of pure Fe, Co or Ni has collinear spin, and any other has no spin, even if it's magnetic. A barrier is the distance from the Fermi level to the film's band edge, extrapolated to its outermost cations along the straight line of the electrostatic potential at its middle's atoms, whose slope is the field. In a polar (001) fluorite that line is fitted with a tail from each face, which falls to 31% a plane, so its field is the one that the middle would have without the faces' distortions. These ideal interfaces miss our marks against measured ones, which are rough, oxidised and full of defects. Our 52 barriers with HSE06's edges are a mean of 0.6 eV (28%) off, counting three that we couldn't calculate as wholly wrong, and their changes between electrodes 0.47 eV (94%), with 71% of signs right. In GaN the Fermi level always came out too near the valence band, by up to 1.2 eV. In our own tests, HSE06 in the whole stack differed from its edges alone by a mean of 0.15 eV, and by up to 0.7 (25%). An electrode twice as thick moved two stacks' barriers by up to 0.07 eV (3%), and Quantum ESPRESSO matched VASP's PBEsol barriers to a mean of 0.01 eV (under 1%). Faces of nearly the same energy can have very different barriers, and the search can miss a lower one. Between HfO₂, Hf₀.₅Zr₀.₅O₂ and ZrO₂ on one electrode, beyond the usual shift between those films, 30% of the barriers differed by over 0.25 eV (14% of their mean), and the worst by 2.5 eV, which can reverse the change on switching. So such a difference may come from the face that was found, and not from the film or electrode."], "members": [{"member": "BaTiO₃", "note": "Its cell has 16 Å², with an electrode strained by up to 4%. It has doubts on the k-mesh and a barrier that electrons in the film probably pin. ", "r²SCAN+rVV10": 0.37, "PBEsol": 0.44, "LDA": 0.45, "RPBE": 0.44}, {"member": "PbZr₀.₅Ti₀.₅O₃", "note": "Its cell has 32 Å², with an electrode strained by up to 5%. It has doubts on the k-mesh and spin. ", "r²SCAN+rVV10": 1.75, "PBEsol": 1.59, "LDA": 1.58, "RPBE": 1.62}], "agreement": {"margin": 0.05, "all methods": {"on_each_member's_sign": {"agree": 2, "disagree": 0}, "on_each_pair's_order": {"agree": 1, "disagree": 0}}, "PBEsol against r²SCAN+rVV10": {"on_each_member's_sign": {"agree": 2, "disagree": 0}, "on_each_pair's_order": {"agree": 1, "disagree": 0}, "mean_difference": -0.045, "mean_absolute_difference_as_percent_of_the_mean_size": 10.8, "mean_absolute_difference_in_changes_between_members_as_percent_of_their_mean_size": 16.7}, "LDA against r²SCAN+rVV10": {"on_each_member's_sign": {"agree": 2, "disagree": 0}, "on_each_pair's_order": {"agree": 1, "disagree": 0}, "mean_difference": -0.045, "mean_absolute_difference_as_percent_of_the_mean_size": 11.8, "mean_absolute_difference_in_changes_between_members_as_percent_of_their_mean_size": 18.1}, "RPBE against r²SCAN+rVV10": {"on_each_member's_sign": {"agree": 2, "disagree": 0}, "on_each_pair's_order": {"agree": 1, "disagree": 0}, "mean_difference": -0.03, "mean_absolute_difference_as_percent_of_the_mean_size": 9.4, "mean_absolute_difference_in_changes_between_members_as_percent_of_their_mean_size": 14.5}}}, {"quantity": "the upward polarisation in the film's middle, as a share of the bulk's at the same strain, after relaxing from the upward state", "methods_and_checks": ["Each is a shorted, periodic stack at 0 K, relaxed in r²SCAN+rVV10 in VASP from one domain, with interfaces that the learned potential PET-MAD proposed. The other methods are single points on that structure. The electrodes are strained onto the film, by amounts and in cells that can differ between members. An alloy is one ordered arrangement. A stack with an electrode of pure Fe, Co or Ni has collinear spin, and any other has no spin, even if it's magnetic. The barriers' changes on switching also miss our mark. Eight are a mean of 0.7 eV (130%) from measured ones, which is worse than guessing no change. SrRuO₃'s screening length on BaTiO₃ is 2.1 and 3.4 times two measured ones. An electrode twice as thick moved two stacks' changes by 0.05 eV (14 and 10%). Faces of nearly the same energy can have very different barriers, and the search can miss a lower one. Between HfO₂, Hf₀.₅Zr₀.₅O₂ and ZrO₂ on one electrode, beyond the usual shift between those films, 30% of the barriers differed by over 0.25 eV (14% of their mean), and the worst by 2.5 eV, which can reverse the change on switching. So such a difference may come from the face that was found, and not from the film or electrode."], "members": [{"member": "BaTiO₃", "note": "Its cell has 16 Å², with an electrode strained by up to 4%. It has doubts on the k-mesh and a barrier that electrons in the film probably pin. ", "r²SCAN+rVV10": 0.54}, {"member": "KNbO₃", "note": "Its cell has 16 Å², with an electrode strained by up to 5%. Polarised upwards: Its polar displacements reverse part of the way across, and point inwards on both sides, so its polarisation and field are only means over two opposed domains. It has doubts on the k-mesh and a rough line-up. ", "r²SCAN+rVV10": 0.11}, {"member": "PbZr₀.₅Ti₀.₅O₃", "note": "Its cell has 32 Å², with an electrode strained by up to 5%. It has doubts on the k-mesh and spin. ", "r²SCAN+rVV10": 0.82}]}, {"quantity": "the top electrode's electron barrier with the polarisation pointing away from it, less that with it pointing towards it, in eV", "methods_and_checks": ["Each is a shorted, periodic stack at 0 K, relaxed in r²SCAN+rVV10 in VASP from one domain, with interfaces that the learned potential PET-MAD proposed. The other methods are single points on that structure. The electrodes are strained onto the film, by amounts and in cells that can differ between members. An alloy is one ordered arrangement. A stack with an electrode of pure Fe, Co or Ni has collinear spin, and any other has no spin, even if it's magnetic. A barrier is the distance from the Fermi level to the film's band edge, extrapolated to its outermost cations along the straight line of the electrostatic potential at its middle's atoms, whose slope is the field. In a polar (001) fluorite that line is fitted with a tail from each face, which falls to 31% a plane, so its field is the one that the middle would have without the faces' distortions. A cubic electrode on a perovskite starts from one registry in both polarities, and otherwise each polarity has its own lowest interfaces. A change in their bonding can outweigh the imperfect screening, and reverse the sign. The barriers' changes on switching also miss our mark. Eight are a mean of 0.7 eV (130%) from measured ones, which is worse than guessing no change. SrRuO₃'s screening length on BaTiO₃ is 2.1 and 3.4 times two measured ones. An electrode twice as thick moved two stacks' changes by 0.05 eV (14 and 10%). Faces of nearly the same energy can have very different barriers, and the search can miss a lower one. Between HfO₂, Hf₀.₅Zr₀.₅O₂ and ZrO₂ on one electrode, beyond the usual shift between those films, 30% of the barriers differed by over 0.25 eV (14% of their mean), and the worst by 2.5 eV, which can reverse the change on switching. So such a difference may come from the face that was found, and not from the film or electrode."]}, {"quantity": "the top electrode's effective screening length, in Å", "methods_and_checks": ["Each is a shorted, periodic stack at 0 K, relaxed in r²SCAN+rVV10 in VASP from one domain, with interfaces that the learned potential PET-MAD proposed. The other methods are single points on that structure. The electrodes are strained onto the film, by amounts and in cells that can differ between members. An alloy is one ordered arrangement. A stack with an electrode of pure Fe, Co or Ni has collinear spin, and any other has no spin, even if it's magnetic. A barrier is the distance from the Fermi level to the film's band edge, extrapolated to its outermost cations along the straight line of the electrostatic potential at its middle's atoms, whose slope is the field. In a polar (001) fluorite that line is fitted with a tail from each face, which falls to 31% a plane, so its field is the one that the middle would have without the faces' distortions. The effective screening length is ε₀ times the barrier's change on switching, over the displacement field's. A cubic electrode on a perovskite starts from one registry in both polarities, and otherwise each polarity has its own lowest interfaces. A change in their bonding can outweigh the imperfect screening, and reverse the sign. The barriers' changes on switching also miss our mark. Eight are a mean of 0.7 eV (130%) from measured ones, which is worse than guessing no change. SrRuO₃'s screening length on BaTiO₃ is 2.1 and 3.4 times two measured ones. An electrode twice as thick moved two stacks' changes by 0.05 eV (14 and 10%). Faces of nearly the same energy can have very different barriers, and the search can miss a lower one. Between HfO₂, Hf₀.₅Zr₀.₅O₂ and ZrO₂ on one electrode, beyond the usual shift between those films, 30% of the barriers differed by over 0.25 eV (14% of their mean), and the worst by 2.5 eV, which can reverse the change on switching. So such a difference may come from the face that was found, and not from the film or electrode."]}, {"quantity": "the field along the polarisation, in MV/cm", "methods_and_checks": ["Each is a shorted, periodic stack at 0 K, relaxed in r²SCAN+rVV10 in VASP from one domain, with interfaces that the learned potential PET-MAD proposed. The other methods are single points on that structure. The electrodes are strained onto the film, by amounts and in cells that can differ between members. An alloy is one ordered arrangement. A stack with an electrode of pure Fe, Co or Ni has collinear spin, and any other has no spin, even if it's magnetic. A barrier is the distance from the Fermi level to the film's band edge, extrapolated to its outermost cations along the straight line of the electrostatic potential at its middle's atoms, whose slope is the field. In a polar (001) fluorite that line is fitted with a tail from each face, which falls to 31% a plane, so its field is the one that the middle would have without the faces' distortions. A cubic electrode on a perovskite starts from one registry in both polarities, and otherwise each polarity has its own lowest interfaces. A change in their bonding can outweigh the imperfect screening, and reverse the sign. The barriers' changes on switching also miss our mark. Eight are a mean of 0.7 eV (130%) from measured ones, which is worse than guessing no change. SrRuO₃'s screening length on BaTiO₃ is 2.1 and 3.4 times two measured ones. An electrode twice as thick moved two stacks' changes by 0.05 eV (14 and 10%). Faces of nearly the same energy can have very different barriers, and the search can miss a lower one. Between HfO₂, Hf₀.₅Zr₀.₅O₂ and ZrO₂ on one electrode, beyond the usual shift between those films, 30% of the barriers differed by over 0.25 eV (14% of their mean), and the worst by 2.5 eV, which can reverse the change on switching. So such a difference may come from the face that was found, and not from the film or electrode."]}]}